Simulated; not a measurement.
{"material": "amorphous SiO₂/largely crystalline HfO₂ with an oxide layer of 50% Be and 50% Ti", "family": "dipole layers between amorphous silica and largely crystalline hafnia", "design": {"dopant": "Ti", "codopant": "Be", "share": 50}, "added_cations_1e14_per_cm2": {"Be": 3.63, "Ti": 3.63}, "method": "Learned potentials made this structure. NEP89 quenched the two films, and PET-MAD relaxed them, and then, with every mass set to 25 u, melted the middle of the stack at 5000 K, held it at 3200 K for 4.5 ps, cooled it to 1400 K in 9 ps and then to 100 K, and relaxed it. r²SCAN at 500 eV (PAW, Γ point, dipole correction) then relaxed it for up to 12 steps, towards 0.12 eV/Å. Atoms tagged 0 stayed where the potentials put them, and those tagged 2 moved as one body. The undoped stacks' and crystalline oxides' values were calculated beforehand in the DFT code, with the same PAW files. A threshold shift is the vacuum step of a blank, which is the same stack with a layer of HfO₂, less this stack's.", "check_against_measurements": "This method missed its check: for six elements, differences between mean shifts were 0.32 V off, where 0.25 was allowed and predicting no change gives 0.44. That supports a large change's direction, and not its size. The other quantities are unchecked. No measured shift was compared for Be. Measured with Ti alone, in other stacks: about +0.25 V for 1 nm of its oxide (Maeng et al., Applied Physics Letters 96, 082905, 2010).", "limits": "There is no silicon channel, gate metal or fixed charge, and the layer was put at the interface by hand. The potentials have no explicit long-range electrostatics. PET-MAD's energies favour large dipoles more than r²SCAN's do, so it probably exaggerates differences between layers. The slab's free faces can set its gap. The melt's height is fixed by an assumed volume for each oxide, which the added thickness mostly repeats.", "note": "This is one small glass. Its step scatters from glass to glass by 0.6 to 1.2 V, depending on the layer, so only the mean of many is a prediction. A state's shares are as the DFT code divides it among the atoms, and another division would give other shares.", "zero_of_the_shifts": "The blank only adds HfO₂ to HfO₂, which should shift nothing, yet its vacuum step lies 0.26 ± 0.05 V from that of the stack with no layer, for an unknown cause. So the zero of these shifts is unsure by about that much, and those from the blank were mostly more negative than the measured ones.", "threshold_shift_of_all_cells_V": {"mean": 0.081, "standard_error": 0.068, "cells": 128, "mean_from_the_stack_with_no_layer": 0.345}, "r2SCAN": {"vacuum_step_hafnia_less_silica_eV": -2.021, "slab_gap_eV": 3.204, "highest_filled_state_shares": {"Si": 0.01, "O": 0.95, "Hf": 0.03, "Be": 0.01, "Ti": 0.01}, "lowest_empty_state_shares": {"Si": 0.01, "O": 0.19, "Hf": 0.01, "Be": 0.01, "Ti": 0.79}, "threshold_shift_V": -0.284, "largest_force_left_eV_per_angstrom": 0.111, "dopants": {"Be": {"effective_coordination_number": 3.22, "oxygen_bond_angstrom": 1.584, "share_of_its_oxygens_on_Si": 0.54, "share_of_its_oxygens_on_Hf": 0.38}, "Ti": {"effective_coordination_number": 4.26, "oxygen_bond_angstrom": 1.863, "share_of_its_oxygens_on_Si": 0.33, "share_of_its_oxygens_on_Hf": 0.56}}, "Si_O_Si_bridges": 42, "oxygens_on_one_Si": 12, "O_O_bonds": 0}, "structure_from_the_learned_potentials": {"cell_angstrom": [10.5, 10.5, 28.0], "elements": "Si O Si Si Si O O Si O O Si O O O O O Si O Si O O O O Si O Si Si O O O O Si O O O Si Si Si O O O Si Si Si Si O Si O O O O O O Si O O Si O O O O O O O O O Si O O Si O O Hf Hf O O O O Hf O Hf O O O O O O O Hf O O O O Hf Hf O O O Hf Hf O O Hf Hf O O O Hf O O O O O O O Hf Hf O Hf O O O O O O O O Hf O Hf O Hf Hf O O Hf O Hf O Hf O Hf Hf O O O O O O O O O Be O Ti O Ti O Be Be O Ti Be Ti", "tags": "00010100000110000111010101100011010000111011011010101100001101001110101121222121112211121121222212212221221122112221221111221112121121122122111111111111111111111111", "positions_angstrom": [[4.517, 4.554, 6.036], [3.075, 4.313, 6.73], [4.161, 9.939, 6.054], [7.309, 4.989, 13.069], [8.043, 7.101, 6.119], [4.12, 0.503, 10.068], [4.951, 3.144, 5.38], [3.866, 0.668, 8.534], [1.1, 3.578, 8.396], [8.564, 9.489, 8.485], [5.426, 1.963, 6.397], [8.257, 10.41, 10.952], [0.689, 5.232, 12.088], [9.339, 2.092, 8.125], [1.422, 2.11, 6.289], [8.844, 5.83, 5.523], [1.598, 0.598, 6.87], [6.788, 6.143, 12.061], [4.214, 0.948, 11.6], [7.82, 7.86, 10.403], [9.036, 8.365, 6.181], [1.631, 1.638, 14.391], [6.899, 2.22, 6.962], [10.134, 4.006, 11.868], [2.257, 0.732, 8.348], [6.457, 7.06, 10.758], [8.73, 9.187, 10.073], [7.51, 6.721, 7.617], [4.508, 1.939, 7.751], [8.569, 0.456, 6.228], [0.66, 8.239, 12.819], [1.004, 9.15, 11.478], [5.689, 4.797, 7.143], [5.108, 10.454, 17.172], [2.621, 10.382, 5.834], [6.006, 6.187, 7.916], [9.541, 4.578, 6.238], [8.461, 1.982, 6.743], [5.205, 8.074, 11.018], [5.94, 6.114, 9.526], [10.344, 8.894, 10.393], [9.264, 9.726, 7.018], [6.303, 2.109, 13.021], [3.531, 7.118, 14.58], [1.624, 3.633, 6.843], [2.947, 1.877, 12.064], [1.511, 1.564, 12.709], [5.227, 0.574, 5.582], [6.357, 3.721, 12.986], [0.638, 4.596, 5.979], [2.006, 6.434, 14.626], [5.017, 7.252, 7.195], [3.625, 2.19, 16.238], [3.902, 8.566, 11.835], [9.304, 4.631, 7.872], [4.519, 5.859, 5.045], [5.155, 7.275, 5.568], [0.322, 10.137, 7.062], [7.675, 1.306, 13.196], [4.171, 10.052, 12.432], [6.736, 7.377, 5.184], [3.617, 8.425, 15.488], [4.384, 8.617, 5.147], [4.37, 9.854, 7.693], [8.815, 4.489, 12.678], [9.775, 3.67, 10.329], [0.416, 2.428, 15.256], [8.979, 3.137, 5.721], [3.633, 7.506, 12.998], [10.008, 3.449, 8.757], [5.598, 1.736, 11.611], [9.602, 1.586, 14.975], [3.686, 2.912, 21.434], [1.985, 6.387, 18.84], [8.929, 1.501, 20.949], [3.688, 1.539, 22.909], [1.939, 4.029, 21.132], [3.472, 0.004, 19.112], [0.187, 2.915, 21.43], [7.366, 2.645, 19.384], [5.19, 1.047, 18.979], [5.598, 5.05, 17.021], [5.435, 1.501, 20.948], [3.684, 6.799, 22.88], [5.516, 2.552, 17.738], [8.774, 5.149, 17.056], [7.03, 0.14, 18.917], [1.941, 9.286, 21.12], [5.525, 6.503, 18.82], [1.871, 7.773, 17.398], [7.187, 4.36, 22.953], [0.129, 5.369, 18.993], [3.683, 4.357, 22.955], [0.19, 8.169, 21.401], [5.435, 5.507, 22.518], [8.935, 4.026, 21.138], [6.979, 0.158, 15.682], [3.692, 9.595, 22.939], [8.94, 0.245, 22.526], [0.25, 9.102, 17.379], [5.434, 4.027, 21.143], [0.189, 4.36, 22.947], [7.189, 8.166, 21.405], [3.84, 3.854, 17.521], [0.186, 6.799, 22.872], [5.432, 6.754, 20.926], [3.471, 2.629, 19.167], [8.962, 6.563, 18.845], [5.444, 9.284, 21.123], [1.939, 6.759, 20.922], [0.119, 7.928, 19.299], [5.367, 7.896, 17.412], [7.184, 1.541, 22.91], [0.191, 9.597, 22.939], [0.189, 1.54, 22.9], [8.863, 1.154, 18.845], [3.691, 8.167, 21.402], [7.184, 6.8, 22.881], [7.251, 3.735, 17.652], [3.646, 7.834, 19.266], [8.964, 2.588, 17.449], [0.195, 0.068, 18.904], [8.931, 6.756, 20.923], [7.193, 9.596, 22.944], [7.206, 5.353, 19.027], [2.087, 10.44, 16.954], [1.097, 2.135, 16.773], [1.938, 5.507, 22.511], [9.664, 6.965, 14.255], [7.184, 2.913, 21.436], [0.307, 2.662, 19.251], [6.88, 9.294, 17.306], [8.936, 5.507, 22.513], [4.518, 5.916, 14.888], [7.312, 7.935, 19.115], [5.442, 0.245, 22.527], [1.942, 1.503, 20.947], [0.075, 3.958, 17.526], [8.939, 9.284, 21.121], [1.942, 0.245, 22.525], [6.792, 2.922, 15.761], [1.826, 1.221, 18.791], [3.578, 8.972, 17.452], [9.574, 7.438, 17.093], [7.462, 7.936, 15.836], [0.366, 2.681, 12.472], [3.847, 5.348, 18.968], [8.823, 9.593, 13.472], [10.345, 9.363, 15.347], [5.176, 1.629, 14.102], [2.003, 4.722, 17.419], [8.88, 10.149, 17.229], [2.389, 1.273, 16.031], [0.183, 3.994, 15.366], [5.627, 1.597, 15.843], [2.482, 8.683, 10.986], [8.754, 0.031, 15.11], [7.213, 5.515, 14.649], [8.222, 0.108, 12.423], [5.788, 5.481, 15.476], [0.997, 0.157, 12.108], [8.563, 6.61, 15.694], [9.997, 8.675, 13.961], [0.73, 6.458, 13.432]]}, "structure_after_r2SCAN": {"cell_angstrom": [10.5, 10.5, 28.0], "elements": "Si O Si Si Si O O Si O O Si O O O O O Si O Si O O O O Si O Si Si O O O O Si O O O Si Si Si O O O Si Si Si Si O Si O O O O O O Si O O Si O O O O O O O O O Si O O Si O O Hf Hf O O O O Hf O Hf O O O O O O O Hf O O O O Hf Hf O O O Hf Hf O O Hf Hf O O O Hf O O O O O O O Hf Hf O Hf O O O O O O O O Hf O Hf O Hf Hf O O Hf O Hf O Hf O Hf Hf O O O O O O O O O Be O Ti O Ti O Be Be O Ti Be Ti", "tags": "00010100000110000111010101100011010000111011011010101100001101001110101121222121112211121121222212212221221122112221221111221112121121122122111111111111111111111111", "positions_angstrom": [[4.517, 4.554, 6.036], [3.075, 4.313, 6.73], [4.161, 9.939, 6.054], [7.309, 4.981, 13.072], [8.043, 7.101, 6.119], [4.114, 0.497, 10.069], [4.951, 3.144, 5.38], [3.866, 0.668, 8.534], [1.1, 3.578, 8.396], [8.564, 9.489, 8.485], [5.426, 1.963, 6.397], [8.226, 10.378, 10.97], [0.717, 5.191, 12.109], [9.339, 2.092, 8.125], [1.422, 2.11, 6.289], [8.844, 5.83, 5.523], [1.598, 0.598, 6.87], [6.777, 6.138, 12.074], [4.196, 0.933, 11.6], [7.794, 7.844, 10.394], [9.036, 8.365, 6.181], [1.625, 1.608, 14.385], [6.899, 2.22, 6.962], [10.133, 3.991, 11.872], [2.257, 0.732, 8.348], [6.44, 7.039, 10.754], [8.704, 9.169, 10.07], [7.51, 6.721, 7.617], [4.508, 1.939, 7.751], [8.569, 0.456, 6.228], [0.659, 8.214, 12.832], [0.98, 9.126, 11.483], [5.689, 4.797, 7.143], [5.11, 10.44, 17.182], [2.621, 10.382, 5.834], [6.006, 6.187, 7.916], [9.541, 4.578, 6.238], [8.461, 1.982, 6.743], [5.172, 8.035, 11.004], [5.939, 6.086, 9.526], [10.314, 8.867, 10.409], [9.264, 9.726, 7.018], [6.294, 2.09, 13.03], [3.526, 7.112, 14.565], [1.624, 3.633, 6.843], [2.919, 1.849, 12.056], [1.485, 1.537, 12.705], [5.227, 0.574, 5.582], [6.37, 3.699, 13.002], [0.638, 4.596, 5.979], [2.008, 6.411, 14.635], [5.017, 7.252, 7.195], [3.623, 2.17, 16.272], [3.879, 8.552, 11.817], [9.304, 4.631, 7.872], [4.519, 5.859, 5.045], [5.155, 7.275, 5.568], [0.322, 10.137, 7.062], [7.652, 1.274, 13.197], [4.171, 10.032, 12.422], [6.736, 7.377, 5.184], [3.611, 8.414, 15.486], [4.384, 8.617, 5.147], [4.37, 9.854, 7.693], [8.819, 4.495, 12.679], [9.78, 3.675, 10.332], [0.414, 2.398, 15.244], [8.979, 3.137, 5.721], [3.594, 7.502, 12.989], [10.008, 3.449, 8.757], [5.572, 1.73, 11.63], [9.599, 1.556, 14.962], [3.7, 2.883, 21.438], [2.0, 6.348, 18.853], [8.943, 1.472, 20.952], [3.702, 1.511, 22.912], [1.953, 4.001, 21.136], [3.477, -0.027, 19.132], [0.201, 2.886, 21.433], [7.386, 2.624, 19.385], [5.183, 1.03, 18.984], [5.616, 5.043, 17.008], [5.449, 1.472, 20.952], [3.698, 6.77, 22.883], [5.536, 2.549, 17.764], [8.784, 5.13, 17.063], [7.033, 0.13, 18.924], [1.955, 9.258, 21.124], [5.54, 6.485, 18.823], [1.882, 7.743, 17.419], [7.201, 4.331, 22.956], [0.135, 5.349, 18.992], [3.697, 4.328, 22.958], [0.204, 8.141, 21.404], [5.449, 5.479, 22.522], [8.949, 3.998, 21.141], [7.002, 0.15, 15.707], [3.706, 9.567, 22.942], [8.953, 0.216, 22.53], [0.26, 9.078, 17.385], [5.448, 3.999, 21.146], [0.203, 4.331, 22.951], [7.203, 8.137, 21.408], [3.865, 3.837, 17.53], [0.2, 6.771, 22.876], [5.446, 6.726, 20.93], [3.488, 2.602, 19.177], [8.972, 6.547, 18.847], [5.458, 9.255, 21.127], [1.953, 6.73, 20.926], [0.121, 7.91, 19.3], [5.383, 7.885, 17.418], [7.198, 1.513, 22.913], [0.205, 9.568, 22.942], [0.202, 1.512, 22.903], [8.876, 1.127, 18.852], [3.705, 8.138, 21.406], [7.198, 6.771, 22.884], [7.272, 3.715, 17.656], [3.662, 7.798, 19.265], [8.977, 2.557, 17.452], [0.214, 0.052, 18.907], [8.945, 6.727, 20.926], [7.207, 9.568, 22.947], [7.214, 5.331, 19.037], [2.104, 10.42, 16.957], [1.089, 2.105, 16.763], [1.952, 5.479, 22.514], [9.668, 6.953, 14.267], [7.198, 2.885, 21.439], [0.325, 2.645, 19.25], [6.884, 9.286, 17.327], [8.95, 5.479, 22.517], [4.534, 5.926, 14.872], [7.325, 7.917, 19.118], [5.456, 0.217, 22.531], [1.956, 1.474, 20.95], [0.089, 3.937, 17.526], [8.953, 9.256, 21.125], [1.956, 0.217, 22.528], [6.798, 2.904, 15.763], [1.84, 1.195, 18.801], [3.587, 8.943, 17.446], [9.599, 7.406, 17.093], [7.497, 7.938, 15.847], [0.333, 2.651, 12.478], [3.874, 5.315, 18.98], [8.825, 9.56, 13.485], [10.359, 9.338, 15.353], [5.166, 1.616, 14.119], [2.021, 4.688, 17.439], [8.89, 10.116, 17.248], [2.382, 1.265, 16.06], [0.184, 3.967, 15.361], [5.632, 1.579, 15.853], [2.458, 8.681, 10.976], [8.767, -0.009, 15.115], [7.216, 5.504, 14.652], [8.208, 0.073, 12.438], [5.797, 5.47, 15.469], [0.963, 0.128, 12.121], [8.576, 6.588, 15.703], [10.005, 8.644, 13.968], [0.732, 6.428, 13.436]]}, "run_times": ["melt and quench of 2 cells with the learned potential PET-MAD, 64 runs (164 atoms): 2,217 to 6,527 s each on 4 vCPUs (AMD EPYC, Intel Xeon).", "r²SCAN relaxation, 128 runs (164 atoms): 104 to 839 s each on 16 vCPUs (AMD EPYC, Intel Xeon).", "HSE06 single point, 4 runs (164 atoms): 380 to 562 s each on 16 vCPUs (AMD EPYC)."]}